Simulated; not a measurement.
{"formula": "TmZn", "space_group": "Pm-3m", "property": "the elastic constants, and the bulk, shear and Young's moduli", "method": {"name": "small strains, starting from the crystal as relaxed in r²SCAN+rVV10", "program": "our DFT code", "run_in": "r²SCAN+rVV10", "as_run": ["Our DFT code strained the relaxed crystal, in r²SCAN+rVV10."], "in_general": "The cell is strained slightly along each independent direction, its atoms are relaxed, and the elastic constants are read from the stresses, in the ground state's own method and magnetic order. The moduli are Hill's means for a dense polycrystal at 0 K. They say how a perfect crystal gives at first, and nothing of when it yields or breaks. Our DFT code, VASP or ABINIT gives the forces and stresses, and our own scripts fit the constants to them. Outside our DFT code they also relax the atoms, and they correct VASP's stress for its cutoff.", "caveats": ["Our PAW files hold the 4f electrons of Tm in the core, as those of a trivalent ion, so its 4f moments and levels are left out unless a method treats that shell by name."]}, "notes": ["Our DFT code strained the relaxed crystal, in r²SCAN+rVV10."], "structure": {"cell": {"a": 3.471}, "sites": [["Tm", "1a", 0, 0, 0], ["Zn", "1b", 0.5, 0.5, 0.5]], "relaxed_in": "r²SCAN+rVV10", "starting_structure": "a measured one from the Crystallography Open Database"}, "values": {"bulk_modulus_in_GPa": 75, "shear_modulus_in_GPa": 43, "Young's_modulus_in_GPa": 108}, "notes_on_the_results": {"notes": ["Elastic constants in GPa (atoms relaxed under strains of about 2%): C₁₁ = 111, C₁₂ = 57.4, C₄₄ = 58.7.", "A polycrystal, by Hill's mean: bulk modulus 75.2 GPa, shear modulus 42.8 GPa, Young's modulus 108 GPa, Poisson's ratio 0.26."]}, "run_times": {"this_calculation": ["Our DFT code, r²SCAN+rVV10 relaxation in a fixed cell for the elastic constants, 2 runs (2 atoms, 24×24×24 k-mesh, 1 step): 10 to 25 s each on 16 vCPUs."]}}